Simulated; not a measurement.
{"formula": "Cs3KAs2O5", "space_group": "Cm", "property": "electric field gradients and quadrupole couplings", "method": {"name": "r²SCAN", "program": "dft", "known_error": "In our tests on 74 crystals, 83 quadrupole couplings of various elements lay typically 10% from the measured ones, and within 25% four times in five, though small ones can be far off."}, "notes": ["The gradients are for atoms at rest. Vzz is the tensor's principal value of largest size. A coupling is the size of eQVzz/h, for the isotope's tabulated quadrupole moment Q (Stone, IAEA, INDC(NDS)-0833, 2021). A site's number counts its element's sites in the structure's order.", "The remaining notes are on the crystal's structure and ground state.", "The gap in r²SCAN is typically 20 to 30% too narrow, by our tests."], "caution": "Some of these results are doubtful; see the notes after them.", "values": {"sites": {"Cs1": {"Vzz_1e21_V_per_m2": -9.85, "asymmetry": 0.38, "isotope": "133Cs", "quadrupole_coupling_size_MHz": 0.817, "highest_NQR_line_MHz": 0.172}, "Cs2": {"Vzz_1e21_V_per_m2": 21.0, "asymmetry": 0.17, "isotope": "133Cs", "quadrupole_coupling_size_MHz": 1.74, "highest_NQR_line_MHz": 0.372}, "Cs3": {"Vzz_1e21_V_per_m2": -8.67, "asymmetry": 0.85, "isotope": "133Cs", "quadrupole_coupling_size_MHz": 0.719, "highest_NQR_line_MHz": 0.142}, "K": {"Vzz_1e21_V_per_m2": 5.86, "asymmetry": 0.05, "isotope": "39K", "quadrupole_coupling_size_MHz": 8.54, "highest_NQR_line_MHz": 4.27}, "As1": {"Vzz_1e21_V_per_m2": -24.9, "asymmetry": 0.82, "Vzz_axis": "at 57° to its shortest bond (to O)", "isotope": "75As", "quadrupole_coupling_size_MHz": 188, "highest_NQR_line_MHz": 104}, "As2": {"Vzz_1e21_V_per_m2": -25.6, "asymmetry": 0.83, "Vzz_axis": "at 56° to its shortest bond (to O)", "isotope": "75As", "quadrupole_coupling_size_MHz": 193, "highest_NQR_line_MHz": 107}, "O1": {"Vzz_1e21_V_per_m2": 14.3, "asymmetry": 0.07, "isotope": "17O", "quadrupole_coupling_size_MHz": 8.83, "highest_NQR_line_MHz": 2.65}, "O2": {"Vzz_1e21_V_per_m2": 9.52, "asymmetry": 0.27, "isotope": "17O", "quadrupole_coupling_size_MHz": 5.89, "highest_NQR_line_MHz": 1.74}, "O3": {"Vzz_1e21_V_per_m2": 9.56, "asymmetry": 0.3, "isotope": "17O", "quadrupole_coupling_size_MHz": 5.92, "highest_NQR_line_MHz": 1.74}}}, "structure": {"cell": {"a": 10.761, "b": 6.5, "c": 7.704, "beta": 98.03}, "sites": [["Cs", "2a", 0, 0, 0], ["Cs", "2a", 0.3171, 0, 0.337], ["Cs", "2a", 0.6535, 0, 0.6591], ["K", "2a", 0.3338, 0, 0.837], ["As", "2a", 0.6921, 0, 0.1379], ["As", "2a", 0.9516, 0, 0.5079], ["O", "2a", 0.8, 0, 0.3491], ["O", "4b", 0.2434, 0.29, 0.0292], ["O", "4b", 0.4222, 0.2909, 0.6346]], "relaxed_in": "r²SCAN", "starting_structure": "a calculated one from the Open Quantum Materials Database"}, "ground_state": {"method": "r²SCAN", "program": "dft", "energy_above_hull_meV_per_atom": 57, "magnetic_order": "none"}, "notes_on_the_results": {"notes": ["By Löwdin's projections, As1's p orbital along the axis of Vzz holds 1.05 electrons, and the two across it 0.64 each on average; As2's p orbital along the axis of Vzz holds 1.03 electrons, and the two across it 0.64 each on average. These counts move charge from anions to cations, so they compare only between sites with like neighbours, and to about 0.03 electron. In our tests such counts followed large changes of a gradient, but not always those of about 10%.", "Where the asymmetry is near 1, Vzz's sign and axis say little."]}, "run_times": {"this_property": ["r²SCAN single point with electric field gradients (11 atoms, 144 k-points): 28 s on 4 vCPUs (Intel Xeon).", "r²SCAN single point (11 atoms, 144 k-points): 44 s on 4 vCPUs (Intel Xeon).", "Together these used 4.8 vCPU-minutes."]}}